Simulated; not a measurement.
{"formula": "C12H11N3O3", "space_group": "P-1", "property": "spin–orbit splittings at the band edges", "method": {"name": "r²SCAN with spin–orbit coupling", "program": "dft", "known_error": "In our tests on 11 semiconductors with no atom heavier than tellurium, r²SCAN's split-off energies were typically 5% under the measured ones (in Carrier and Wei, arXiv:cond-mat/0403409), while its gaps are usually too narrow, and its spin splittings have had only one test against measurement (Sakano et al., arXiv:1205.3005)."}, "notes": ["The bands, and so the gap, were made self-consistent with spin–orbit coupling, with no atom moved.", "The crystal has an inversion, which with time reversal keeps every level twofold, so no band's spins are split.", "Coordinates of k are in the reciprocal axes of the conventional cell.", "The remaining notes are on the crystal's structure and ground state.", "In a crystal of molecules, the gap in r²SCAN+rVV10 was typically 35 to 45% narrower than by G₀W₀ in our tests."], "structure": {"cell": {"a": 7.269, "b": 8.063, "c": 10.22, "alpha": 90.97, "beta": 106.62, "gamma": 112.47}, "sites": [["C", "2i", 0.0402, 0.1226, 0.3518], ["C", "2i", 0.171, 0.5403, 0.6998], ["C", "2i", 0.1819, 0.0436, 0.3266], ["C", "2i", 0.2166, 0.2848, 0.9008], ["C", "2i", 0.2209, 0.5926, 0.8512], ["C", "2i", 0.2339, 0.1638, 0.9936], ["C", "2i", 0.2282, 0.4545, 0.9452], ["C", "2i", 0.2636, 0.2136, 0.1316], ["C", "2i", 0.2577, 0.5012, 0.0841], ["C", "2i", 0.2766, 0.3825, 0.1779], ["C", "2i", 0.3666, 0.8914, 0.3379], ["C", "2i", 0.402, 0.9933, 0.2342], ["H", "2i", 0.0442, 0.8417, 0.7421], ["H", "2i", 0.0111, 0.4357, 0.6564], ["H", "2i", 0.0729, 0.9741, 0.6068], ["H", "2i", 0.1291, 0.2452, 0.428], ["H", "2i", 0.1872, 0.658, 0.6462], ["H", "2i", 0.1974, 0.2476, 0.7941], ["H", "2i", 0.2258, 0.0319, 0.9604], ["H", "2i", 0.2743, 0.4805, 0.6804], ["H", "2i", 0.269, 0.6341, 0.1164], ["H", "2i", 0.3072, 0.4205, 0.2866], ["H", "2i", 0.5012, 1.0085, 0.1706], ["O", "2i", 0.2565, 0.7463, 0.8993], ["O", "2i", 0.402, 0.2346, 0.66], ["O", "2i", 0.4062, 0.6794, 0.4753], ["N", "2i", 0.2304, 0.9208, 0.3932], ["N", "2i", 0.2832, 0.0908, 0.2272], ["N", "2i", 0.4622, 0.7716, 0.3879]], "relaxed_in": "r²SCAN+rVV10", "starting_structure": "a measured one from the Crystallography Open Database"}, "values": {"r²SCAN_gap_without_the_coupling_eV": 2.65, "r²SCAN_gap_with_the_coupling_eV": 2.65, "valence_top_at": "near k = (0.5, −0.17, 0.08)", "conduction_bottom_at": "zone-boundary point k = (0.5, −0.5, 0)", "valence_spin_splitting_meV": 0, "valence_spin_splitting_coefficient_α_eV_Å": 0, "conduction_spin_splitting_meV": 0, "conduction_spin_splitting_coefficient_α_eV_Å": 0}, "ground_state": {"method": "r²SCAN+rVV10", "program": "dft", "energy_above_hull_meV_per_atom": 323, "magnetic_order": "none"}, "notes_on_the_results": {"notes": ["Without the coupling, neither edge is a threefold level that lies clear of the other bands, so no split-off energy is given.", "The remaining notes are on the crystal's structure and ground state.", "Its volume ends 8% smaller than in the measured structure from which it began. The calculation leaves out thermal and zero-point expansion."]}, "run_times": {"this_property": ["r²SCAN single point, 2 runs (58 atoms): 8 s (18 k-points) and 11 s (80 k-points) on 16 vCPUs.", "r²SCAN single point with band energies, 3 runs (58 atoms, 18 k-points): from 7 s (bands at 30 k-points) to 31 s (bands at 94 k-points) on 16 vCPUs, summing to 46 s.", "r²SCAN+SOC single point with band energies (58 atoms, 18 k-points, with a search for the band edges over many further k-points): 16 s on 16 vCPUs (AMD EPYC).", "Together these used 22 vCPU-minutes."]}}